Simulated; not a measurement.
{"formula": "TlInICl", "space_group": "R3m", "property": "electric field gradients and quadrupole couplings", "method": {"name": "r²SCAN+rVV10", "program": "dft", "known_error": "In our tests on 74 crystals, 83 quadrupole couplings of various elements lay typically 10% from the measured ones, and within 25% four times in five, though small ones can be far off."}, "notes": ["The gradients are for atoms at rest. Vzz is the tensor's principal value of largest size. A coupling is the size of eQVzz/h, for the isotope's tabulated quadrupole moment Q (Stone, IAEA, INDC(NDS)-0833, 2021).", "Spin–orbit coupling is left out, which can move the gradients at and beside Tl, In and I. In our tests it moved some heavy elements' by next to nothing, and Bi's in Bi₂Se₃ by over half.", "We haven't compared a gradient at Tl with measurement, so the known error doesn't cover it.", "The remaining notes are on the crystal's structure and ground state.", "Without spin–orbit coupling, the gap in r²SCAN+rVV10 of a halide of Tl or Pb is typically about 10% too narrow.", "With spin–orbit coupling a gap in r²SCAN+rVV10 is usually too narrow, so it needn't be nearer the real one than the gap without."], "values": {"sites": {"Tl": {"Vzz_1e21_V_per_m2": -4.98, "asymmetry": 0.0}, "In": {"Vzz_1e21_V_per_m2": -0.98, "asymmetry": 0.0, "isotope": "115In", "quadrupole_coupling_size_MHz": 18.3, "highest_NQR_line_MHz": 3.04}, "I": {"Vzz_1e21_V_per_m2": 5.57, "asymmetry": 0.0, "isotope": "127I", "quadrupole_coupling_size_MHz": 92.6, "highest_NQR_line_MHz": 27.8}, "Cl": {"Vzz_1e21_V_per_m2": -0.128, "asymmetry": 0.0, "Vzz_axis": "along c", "isotope": "35Cl", "quadrupole_coupling_size_MHz": 0.254, "highest_NQR_line_MHz": 0.127}}}, "structure": {"cell": {"a": 4.523, "c": 24.493}, "sites": [["Tl", "3a", 0, 0, 0], ["In", "3a", 0, 0, 0.1501], ["I", "3a", 0, 0, 0.5732], ["Cl", "3a", 0, 0, 0.7432]], "relaxed_in": "r²SCAN+rVV10", "starting_structure": "a calculated one from the Alexandria database"}, "ground_state": {"method": "r²SCAN+rVV10", "program": "dft", "energy_above_hull_meV_per_atom": 86, "magnetic_order": "none"}, "notes_on_the_results": {"notes": ["By Löwdin's projections, Cl's p orbital along the axis of Vzz holds 1.81 electrons, and the two across it 1.81 each on average. These counts move charge from anions to cations, so they compare only between sites with like neighbours, and to about 0.03 electron. In our tests an imbalance of under 0.2 electron followed the gradient poorly."]}, "run_times": {"this_property": ["r²SCAN+rVV10 single point with electric field gradients (4 atoms, 256 k-points): 20 s on 4 vCPUs (Intel Xeon).", "r²SCAN+rVV10 single point (4 atoms, 256 k-points): 10 s on 4 vCPUs (AMD EPYC).", "Together these used 2.0 vCPU-minutes."]}}